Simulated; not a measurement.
{"formula": "Tl2NdBiS4", "space_group": "P2/m", "property": "relaxed structure and formation energy", "method": {"name": "r²SCAN+rVV10", "program": "Our DFT code, and our DFT code for spin–orbit coupling"}, "notes": ["A learned potential took the relaxation's first steps, and DFT finished it. No distortion of lower symmetry was looked for, except any that an order of spins or orbitals brings, so the crystal may be unstable against one.", "The values with spin–orbit coupling rest on a further run, with no atom moved. All the others leave it out. In our tests on four compounds of Pb, formation energies lay 0.12 eV per atom below measured enthalpies on average without the coupling, and 0.03 below with it.", "The hull is built from a list of measured and predicted phases of these elements, in the same method. Most of those were relaxed by a learned potential and then loosely by DFT, which in a few left the potential's cell as it was.", "A label such as Tl1 counts that element's sites, in the structure's order.", "Our list of phases has no other structure of this formula, so none was compared.", "Nd is calculated as trivalent, with its 4f electrons held in the core, so their moment and levels are left out. Its PAW file is pslibrary's, regenerated with an added f projector that was set by agreement with VASP.", "Its two gaps alone don't show whether spin–orbit coupling has inverted the bands.", "Without spin–orbit coupling, the gap in r²SCAN+rVV10 of a compound of Pb, Bi or Po can be far wider than the real one, as it is in PbTe and Bi₂Te₃.", "With spin–orbit coupling a gap in r²SCAN+rVV10 is usually too narrow, unless the bands are inverted, so it needn't be nearer the real one than the gap without."], "structure": {"cell": {"a": 7.15, "b": 4.119, "c": 7.768, "beta": 107.84}, "sites": [["Tl", "1a", 0, 0, 0], ["Tl", "1e", 0.5, 0.5, 0], ["Nd", "1f", 0, 0.5, 0.5], ["Bi", "1g", 0.5, 0, 0.5], ["S", "2m", 0.237, 0, 0.7087], ["S", "2n", 0.2635, 0.5, 0.2898]], "relaxed_in": "r²SCAN+rVV10", "before_relaxation": {"source": "a calculated one from the Alexandria database", "space_group": "P2/m", "cell": {"a": 7.228, "b": 4.165, "c": 7.85, "beta": 107.88}, "sites": [["Tl", "1a", 0, 0, 0], ["Tl", "1e", 0.5, 0.5, 0], ["Nd", "1f", 0, 0.5, 0.5], ["Bi", "1g", 0.5, 0, 0.5], ["S", "2m", 0.2352, 0, 0.7058], ["S", "2n", 0.2636, 0.5, 0.2923]]}}, "values": {"formation_energy_eV_per_atom": -1.09, "energy_above_hull_meV_per_atom": 2, "band_gap_eV": 1.04, "gap_is_direct": false, "least_direct_gap_eV": 1.48, "density_g_per_cm3": 6.79, "volume_Å3_per_atom": 27.22, "magnetic_order_without_4f_moments": "none", "formation_energy_with_spin_orbit_eV_per_atom": -1.01, "band_gap_with_spin_orbit_eV": 0.49, "least_direct_gap_with_spin_orbit_eV": 0.87, "dimensions_of_bonding": 3, "is_polar": false, "nearest_neighbours_Å": {"Bi–S": 2.83, "Nd–S": 2.84, "Tl–S": 3.2}, "neighbours": {"Tl1": "6 S (4 at 3.20 and 2 at 3.22 Å) [TlS₆ octahedron, angles 80 to 100°]", "Tl2": "6 S (2 at 3.20 and 4 at 3.21 Å) [TlS₆ octahedron, angles 80 to 100°]", "Nd": "6 S (4 at 2.84 and 2 at 2.85 Å) [NdS₆ octahedron, angles 87 to 93°]", "Bi": "6 S (2 at 2.83 and 4 at 2.84 Å) [BiS₆ octahedron, angles 87 to 93°]", "S1": "1 Bi at 2.83 Å, 2 Nd at 2.84 Å and 3 Tl (2 at 3.21 and 1 at 3.22 Å)", "S2": "2 Bi at 2.84 Å, 1 Nd at 2.85 Å and 3 Tl at 3.20 Å"}, "lowest_mixture_of_other_formulas": [{"formula": "Tl4Bi2S5", "space_group": "Pnma", "share_of_atoms": 0.688, "formation_energy_eV_per_atom": -0.49, "structure_is_from": "the Materials Project"}, {"formula": "Nd2S3", "space_group": "Pnma", "share_of_atoms": 0.312, "formation_energy_eV_per_atom": -2.419, "structure_is_from": "the Materials Project"}], "energy_above_that_mixture_meV_per_atom": 2}, "notes_on_the_results": {"notes": ["Through its 6 S, Tl1 shares edges with 6 Tl, 4 Nd and 2 Bi, and corners with 6 Bi. Through its 6 S, Tl2 shares edges with 6 Tl, 2 Nd and 4 Bi, and corners with 6 Nd. Through its 6 S, Nd shares edges with 6 Tl, 2 Nd and 4 Bi, and corners with 6 Tl. Through its 6 S, Bi shares edges with 6 Tl, 4 Nd and 2 Bi, and corners with 6 Tl.", "The formation energy is relative to hcp Tl, double hcp Nd, rhombohedral Bi and orthorhombic S₈.", "Formation energies here have false steps from one lanthanide to the next. The energy above the hull mostly cancels these steps. These calculations overstate the lanthanides' contraction. In our r²SCAN tests against measured cells, insulators' volumes were typically 2% too large with Pr or Nd and 1 to 2% too small with Dy to Tm, against 0.5% too large with Y, La or Lu.", "No moments survive from a start with parallel spins.", "The band gap is indirect, from the zone-boundary point k = (0, 0, 0.5) to the zone-boundary point k = (0.5, 0.5, −0.5). The least direct gap lies at Γ. Here k is in the reciprocal axes of the conventional cell.", "The earlier builds can't add it with PAW files that hold 4f electrons in the core. The two runs' gaps are 0.49 eV with the coupling and 1.04 eV without it. The gap with the coupling is given as it stands, so its difference from the ground state's own gap includes the change of PAW data."], "on_the_method": {"known_error": "On compounds with a large volume per atom in our tests, it missed measured formation enthalpies by 0.06 eV per atom and volumes by 1.7% on average. Its competing phases and elements may have used any of our builds. Put on one zero, their energies agreed within 0.13 meV per atom in nine of ten, but about one magnetic run in fifty ended in another state."}}, "run_times": {"relaxation_and_ground_state": ["The learned potential PET-OMat, first guess at the structure, which DFT may not use (8 atoms): 6 s on 4 vCPUs (AMD EPYC).", "Our DFT code, r²SCAN+rVV10 single point (8 atoms, 48 k-points, spin-polarised): 19 s on 4 vCPUs (Intel Xeon).", "Our DFT code, r²SCAN+rVV10 relaxation (8 atoms, 48 k-points, 5 steps): 17 s on 4 vCPUs (Intel Xeon).", "Our DFT code, r²SCAN+rVV10 relaxation (8 atoms, 168 k-points, 4 steps): 24 s on 16 vCPUs (Intel Xeon).", "Our DFT code, r²SCAN+rVV10 single point with band energies (8 atoms, 48 k-points, bands at 112 k-points): 9 s on 16 vCPUs (Intel Xeon).", "Our DFT code, r²SCAN+rVV10 single point with band energies (8 atoms, 48 k-points, bands at 37 k-points): 12 s on 4 vCPUs (Intel Xeon).", "Our DFT code, r²SCAN+rVV10 single point with band energies (8 atoms, 32 k-points, bands at 12 k-points): 13 s on 4 vCPUs (Intel Xeon).", "Our DFT code, r²SCAN+rVV10+SOC single point with band energies (8 atoms, 32 k-points, bands at 12 k-points, with a search for the band edges over many further k-points): 73 s on 4 vCPUs (Intel Xeon).", "Together these used 18 vCPU-minutes."]}}